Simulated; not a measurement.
{"formula": "Ta2WCr", "space_group": "P4/mmm", "property": "optical response and colour of a metal", "method": {"name": "r²SCAN", "program": "dft", "known_error": "In our tests on 21 metals, its reflectance near 633 nm missed the measured one by 4 percentage points in the median, but by 19 to 28 in copper, TiN and AuAl₂, and in an earlier test by 38 in VN."}, "notes": ["The spectrum is that of independent particles, without local fields or spin–orbit coupling. The free electrons' damping isn't calculated, but taken as 0.1 eV. The transitions between bands are smeared by 0.1 eV, and their lifetimes, which would smooth peaks and dips, are left out.", "A reflectance is a flat surface's at normal incidence, and the colour is that of its mirror reflection in daylight. They and ε are means over polarisations. The film is free-standing and has that mean ε, and the sunlight is AM1.5G. The sphere is far smaller than the wavelength, and a value for a range is a mean over photon energy. The dip is the lowest clear local minimum from 390 to 750 nm, and its place is only rough.", "These are the figures of the magnetic order that is given, and can change much with that order. The plasma energy and colour can be far off if the moments are false.", "The lowest plasmon is taken as the first energy at which ε₁ rises through zero with an ε₂ under 2, or under 5 if that zero is sharp. The strongest peak of energy loss can lie far higher. Over 8 eV ε₁ often grazes zero, so the plasmon can be many eV wide, and another zero could have counted. Its energy hasn't been tested against measurement.", "The remaining notes are on the crystal's structure and ground state.", "r²SCAN puts the magnetic metals Cr, Fe and Co too low in energy beside many of their compounds, so one that has been made can seem unstable, most of all where that element is among its competing phases.", "r²SCAN can give a metal moments that are too large, or that the real one lacks, and can choose the wrong order."], "values": {"unscreened_plasma_energy_of_free_electrons_eV": 6.2, "least_unscreened_plasma_energy_over_polarisations_eV": 5.04, "polarisation_of_plasmon_and_onset": "across c", "lowest_plasmon_eV": 22.99, "interband_onset_eV": null, "reflectance_percent": {"450 nm": 51, "550 nm": 50, "633 nm": 52, "650 nm": 53}, "permittivity_at_633_nm": {"ε1": 1.5, "ε2": 19}, "dip_in_reflectance": {"wavelength_nm": 580, "reflectance_percent": 50}, "interband_ε2": {"0.5 eV": 68, "0.75 eV": 38, "1 eV": 32, "1.25 eV": 25, "1.5 eV": 18, "2 eV": 18, "3 eV": 22, "5 eV": 18}, "colour_CIELAB": {"L*": 76, "a*": 1, "b*": -1, "C*": 1}, "sunlight_absorbed_by_an_opaque_piece_percent": 38, "daylight_through_a_10_nm_film_percent": 22, "width_of_hyperbolic_range_eV": 0.0, "absorption_of_a_small_sphere_in_water_um2_per_um3": {"400 to 700 nm": 11, "700 to 1350 nm": 5.5}, "mean_interband_ε2_from_800_to_2500_nm": 34}, "structure": {"cell": {"a": 3.168, "c": 6.326}, "sites": [["Ta", "2g", 0, 0, 0.2582], ["W", "1c", 0.5, 0.5, 0], ["Cr", "1d", 0.5, 0.5, 0.5]], "relaxed_in": "r²SCAN", "starting_structure": "a calculated one from the Alexandria database"}, "ground_state": {"method": "r²SCAN", "program": "dft", "energy_above_hull_meV_per_atom": 77, "magnetic_order": "antiferromagnetic"}, "notes_on_the_results": {"notes": ["The free electrons' plasma energy is 6.20 eV (6.7 across c and 5.0 along c). The plasmon is given for light polarised across c, where the crystal conducts best. That polarisation's ε₁ first rises through zero at 1.61 eV, but with an ε₂ of 19 that is too damped to count as a plasmon. The lowest zero that is sharp, or has little loss, is the plasmon at 22.99 eV.", "Up to 8 eV, the mean ε₂ of the transitions between bands has local peaks of 22 at 3.1 eV and 19 at 4.8 eV. For light polarised across c, the ε₂ of the transitions between bands is already over 1 at 0.3 eV, the lowest energy that is looked at, so no onset is given. A clear window, in which it stays under 1 just above the plasmon, is looked for only where the plasmon lies under 5 eV.", "The absorption of a small sphere of it in water has no strong, clear peak between 0.5 and 5 eV, but rises to 30 μm² per μm³ by 5 eV. The sphere's plasmon needs ε₁ near −3.5 and a small ε₂.", "From 1.61 eV to 1.95 eV, ε₁ is negative for one polarisation and positive for another, and that is the widest of several such stretches. But to count as hyperbolic it has to be larger in size than ε₂ in both, and no such range is 0.05 eV wide. Within that stretch it comes nearest at 1.72 eV, where ε is 2.1 + 21i across c and −4.9 + 18i along c."]}, "run_times": {"this_property": ["r²SCAN single point with independent-particle optics (8 atoms, 1,734 k-points, 867-point k-mesh for the optics, 135 bands, k·p interpolation between the k-points, spin-polarised): 1.7 min on 16 vCPUs (AMD EPYC)."]}}